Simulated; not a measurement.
{"material": "amorphous SiO₂/largely crystalline HfO₂ with an oxide layer of 75% Pb and 25% Sm", "family": "dipole layers between amorphous silica and largely crystalline hafnia", "design": {"dopant": "Pb", "codopant": "Sm", "share": 25}, "added_cations_1e14_per_cm2": {"Pb": 5.44, "Sm": 1.81}, "method": "Learned potentials made this structure. NEP89 quenched the two films, and PET-MAD relaxed them, and then, with every mass set to 25 u, melted the middle of the stack at 5000 K, held it at 3200 K for 4.5 ps, cooled it to 1400 K in 9 ps and then to 100 K, and relaxed it. r²SCAN in our DFT code at 500 eV (PAW, Γ point, dipole correction) then relaxed it for up to 12 steps, towards 0.12 eV/Å. Atoms tagged 0 stayed where the potentials put them, and those tagged 2 moved as one body. The undoped stacks' and crystalline oxides' values were calculated beforehand in our DFT code, with the same PAW files. A threshold shift is the vacuum step of a blank, which is the same stack with a layer of HfO₂, less this stack's. The learned potential is poor for open 4f shells, so it melted Y in place of Sm, and only the DFT relaxation tells the two apart. There Sm is trivalent, with its 4f electrons held in the core, so their levels are left out of the gap.", "check_against_measurements": "This method missed its check: for six elements, differences between mean shifts were 0.32 V off, where 0.25 was allowed and predicting no change gives 0.44. That supports a large change's direction, and not its size. The other quantities are unchecked. No measured shift was compared for Pb. No measured shift was compared for Sm.", "limits": "There is no silicon channel, gate metal or fixed charge, and the layer was put at the interface by hand. The potentials have no explicit long-range electrostatics. PET-MAD's energies favour large dipoles more than r²SCAN's do, so it probably exaggerates differences between layers. The slab's free faces can set its gap. The melt's height is fixed by an assumed volume for each oxide, which the added thickness mostly repeats.", "note": "This is one small glass. Its step scatters from glass to glass by 0.6 to 1.2 V, depending on the layer, so only the mean of many is a prediction. A state's shares are as our DFT code divides it among the atoms, and another division would give other shares.", "caution": "Some of these results are doubtful; see the notes after them.", "zero_of_the_shifts": "The blank only adds HfO₂ to HfO₂, which should shift nothing, yet its vacuum step lies 0.26 ± 0.05 V from that of the stack with no layer, for an unknown cause. So the zero of these shifts is unsure by about that much, and those from the blank were mostly more negative than the measured ones.", "threshold_shift_of_all_cells_V": {"mean": -0.701, "standard_error": 0.072, "cells": 126, "mean_from_the_stack_with_no_layer": -0.436}, "r2SCAN": {"vacuum_step_hafnia_less_silica_eV": -0.812, "slab_gap_eV": 3.183, "highest_filled_state_shares": {"O": 0.86, "Si": 0.01, "Hf": 0.03, "Pb": 0.1, "Sm": 0.01}, "lowest_empty_state_shares": {"O": 0.31, "Si": 0.02, "Hf": 0.01, "Pb": 0.67, "Sm": 0.01}, "threshold_shift_V": -1.012, "largest_force_left_eV_per_angstrom": 0.457, "dopants": {"Pb": {"effective_coordination_number": 3.4, "oxygen_bond_angstrom": 2.346, "share_of_its_oxygens_on_Si": 0.75, "share_of_its_oxygens_on_Hf": 0.44}, "Sm": {"effective_coordination_number": 5.6, "oxygen_bond_angstrom": 2.337, "share_of_its_oxygens_on_Si": 0.42, "share_of_its_oxygens_on_Hf": 0.67}}, "Si_O_Si_bridges": 41, "oxygens_on_one_Si": 14, "O_O_bonds": 0}, "structure_from_the_learned_potentials": {"cell_angstrom": [10.5, 10.5, 29.0], "elements": "O Si O O O O O O Si Si O O O Si O O O Si O O Si O O O Si Si O Si Si Si Si O O O O O O Si Si O Si O Si O O O O O Si Si O O O Si O O O Si O O Si O Si O O Si Si O O O O O Hf O O O Hf O O O O O O O O O Hf O Hf O O O O O O O Hf O O O O O Hf O Hf O O O Hf O Hf Hf Hf O O O Hf O Hf Hf O O O Hf Hf O Hf O Hf O O Hf O O O Hf O Hf Hf Hf O Hf O O O Pb O Pb O Pb Pb Sm O O Pb Sm O O O Pb O", "tags": "11000011000111110101000110110001100010001001010111000100100101010110100021211122221122221212212211122111121222221212111121122122212211111212211111111111111111111", "positions_angstrom": [[9.244, 3.184, 11.967], [0.776, 1.237, 9.228], [7.84, 9.416, 5.572], [8.157, 5.403, 7.362], [1.144, 0.239, 5.819], [3.814, 4.537, 5.56], [9.737, 8.535, 10.098], [6.576, 0.96, 9.702], [5.002, 1.686, 6.095], [2.759, 5.348, 6.522], [5.724, 2.92, 5.349], [2.125, 4.222, 13.732], [4.623, 9.627, 9.959], [3.71, 0.889, 14.301], [6.113, 4.917, 12.114], [5.949, 7.422, 13.29], [7.448, 3.324, 8.87], [10.196, 3.793, 10.841], [1.737, 1.59, 7.941], [3.188, 1.271, 12.776], [8.158, 5.497, 5.734], [0.932, 2.723, 5.621], [3.029, 6.828, 5.941], [9.396, 4.777, 9.776], [1.973, 0.358, 12.076], [9.995, 9.21, 8.625], [0.57, 0.67, 12.796], [2.285, 4.968, 12.31], [6.322, 9.556, 6.138], [4.019, 7.942, 6.556], [8.679, 4.283, 8.412], [5.133, 5.759, 9.952], [7.764, 6.872, 11.247], [1.177, 5.092, 6.421], [6.14, 9.698, 7.756], [0.122, 8.522, 5.576], [1.233, 3.129, 15.969], [4.744, 5.787, 8.418], [5.435, 4.437, 5.803], [9.903, 0.354, 8.674], [6.863, 6.328, 12.51], [5.652, 0.36, 5.478], [0.051, 3.935, 6.199], [3.558, 4.314, 11.564], [9.838, 3.474, 7.594], [5.249, 3.156, 10.092], [8.956, 8.503, 7.612], [1.691, 0.452, 10.386], [1.229, 4.455, 15.078], [6.168, 2.352, 9.023], [4.578, 7.365, 7.993], [5.369, 8.294, 5.725], [9.338, 4.465, 5.245], [8.334, 8.405, 11.034], [8.583, 6.984, 5.334], [2.973, 9.179, 6.466], [0.305, 2.568, 9.963], [1.333, 9.26, 6.423], [5.412, 1.902, 7.64], [0.92, 4.7, 11.431], [9.041, 8.372, 5.99], [7.233, 9.095, 10.101], [1.845, 1.586, 6.322], [5.128, 0.014, 14.44], [5.596, 4.886, 7.366], [5.031, 4.476, 10.984], [6.063, 9.934, 9.379], [3.397, 1.702, 5.912], [8.611, 8.982, 12.521], [3.217, 5.222, 8.105], [0.969, 8.95, 7.98], [6.674, 5.241, 5.105], [6.325, 7.817, 23.469], [1.772, 5.846, 15.773], [10.281, 6.078, 23.842], [10.212, 4.889, 14.622], [8.044, 9.558, 18.305], [8.323, 4.156, 18.459], [2.223, 9.574, 23.89], [5.028, 9.566, 23.839], [2.541, 4.319, 22.066], [10.322, 4.33, 21.879], [6.707, 0.362, 19.019], [9.223, 0.802, 18.156], [2.224, 6.068, 23.884], [7.797, 0.82, 22.078], [6.323, 0.817, 23.466], [7.469, 9.57, 23.895], [7.978, 6.238, 18.392], [10.328, 0.821, 21.882], [4.215, 0.605, 17.867], [10.273, 2.581, 23.833], [2.547, 0.819, 22.074], [9.126, 2.466, 20.207], [5.078, 7.811, 21.881], [7.8, 7.824, 22.085], [5.604, 0.654, 16.344], [4.043, 9.562, 20.183], [3.69, 2.473, 20.228], [5.071, 4.316, 21.873], [2.217, 2.573, 23.884], [6.124, 2.723, 19.658], [4.922, 0.933, 19.798], [1.494, 0.59, 17.939], [2.554, 9.264, 18.363], [10.33, 7.835, 21.89], [2.469, 6.562, 12.466], [7.794, 4.325, 22.072], [3.662, 6.068, 22.356], [7.464, 2.57, 23.884], [8.912, 6.074, 22.369], [1.074, 4.322, 23.462], [10.11, 4.253, 19.576], [5.077, 0.813, 21.878], [9.154, 9.597, 20.176], [5.026, 6.062, 23.834], [5.074, 7.57, 19.641], [6.993, 8.029, 19.07], [10.483, 8.01, 19.866], [0.563, 7.021, 16.813], [5.022, 2.569, 23.831], [10.321, 5.484, 17.968], [4.103, 1.97, 15.484], [1.079, 7.824, 23.472], [1.074, 0.823, 23.467], [3.838, 6.072, 20.27], [3.663, 9.57, 22.361], [7.469, 6.067, 23.893], [8.907, 2.574, 22.359], [6.165, 5.728, 19.172], [10.279, 9.582, 23.853], [3.658, 2.57, 22.355], [0.97, 2.846, 19.204], [3.902, 4.084, 17.965], [1.221, 9.665, 19.963], [7.7, 2.249, 18.576], [6.894, 2.054, 16.742], [6.319, 4.318, 23.461], [0.19, 0.942, 19.582], [8.916, 9.574, 22.373], [2.548, 7.822, 22.077], [4.748, 4.308, 19.636], [1.511, 7.456, 18.738], [9.401, 7.979, 18.057], [9.85, 7.791, 15.261], [8.961, 1.145, 12.781], [2.581, 10.402, 14.898], [2.881, 8.376, 10.209], [1.598, 8.756, 16.636], [3.551, 8.044, 13.939], [0.584, 0.025, 15.697], [7.647, 7.993, 14.921], [7.623, 6.334, 16.442], [7.998, 6.036, 13.661], [8.127, 4.392, 15.229], [2.658, 2.49, 17.416], [2.504, 9.314, 12.215], [4.174, 8.117, 18.03], [9.262, 6.178, 20.22], [10.277, 6.835, 13.206], [7.104, 9.611, 16.444]]}, "structure_after_r2SCAN": {"cell_angstrom": [10.5, 10.5, 29.0], "elements": "O Si O O O O O O Si Si O O O Si O O O Si O O Si O O O Si Si O Si Si Si Si O O O O O O Si Si O Si O Si O O O O O Si Si O O O Si O O O Si O O Si O Si O O Si Si O O O O O Hf O O O Hf O O O O O O O O O Hf O Hf O O O O O O O Hf O O O O O Hf O Hf O O O Hf O Hf Hf Hf O O O Hf O Hf Hf O O O Hf Hf O Hf O Hf O O Hf O O O Hf O Hf Hf Hf O Hf O O O Pb O Pb O Pb Pb Sm O O Pb Sm O O O Pb O", "tags": "11000011000111110101000110110001100010001001010111000100100101010110100021211122221122221212212211122111121222221212111121122122212211111212211111111111111111111", "positions_angstrom": [[9.571, 3.552, 12.113], [0.751, 1.242, 9.195], [7.84, 9.416, 5.572], [8.157, 5.403, 7.362], [1.144, 0.239, 5.819], [3.814, 4.537, 5.56], [9.771, 8.5, 10.074], [6.594, 0.96, 9.691], [5.002, 1.686, 6.095], [2.759, 5.348, 6.522], [5.724, 2.92, 5.349], [1.873, 4.429, 13.466], [4.663, 9.573, 10.018], [3.608, 0.869, 14.061], [6.324, 4.708, 11.926], [5.952, 7.227, 12.988], [7.448, 3.324, 8.87], [10.35, 3.948, 10.762], [1.737, 1.59, 7.941], [3.124, 1.258, 12.535], [8.158, 5.497, 5.734], [0.932, 2.723, 5.621], [3.029, 6.828, 5.941], [9.424, 4.827, 9.728], [1.878, 0.339, 11.948], [9.995, 9.21, 8.625], [0.453, 0.716, 12.601], [2.383, 5.09, 12.095], [6.322, 9.556, 6.138], [4.019, 7.942, 6.556], [8.679, 4.283, 8.412], [5.106, 5.727, 9.953], [7.726, 6.778, 10.919], [1.177, 5.092, 6.421], [6.14, 9.698, 7.756], [0.122, 8.522, 5.576], [1.086, 3.246, 15.645], [4.744, 5.787, 8.418], [5.435, 4.437, 5.803], [9.903, 0.354, 8.674], [6.949, 6.194, 12.25], [5.652, 0.36, 5.478], [0.051, 3.935, 6.199], [3.695, 4.252, 11.672], [9.838, 3.474, 7.594], [5.181, 3.112, 9.997], [8.956, 8.503, 7.612], [1.666, 0.436, 10.283], [1.245, 4.657, 14.939], [6.171, 2.336, 8.998], [4.578, 7.365, 7.993], [5.369, 8.294, 5.725], [9.338, 4.465, 5.245], [8.315, 8.303, 10.894], [8.583, 6.984, 5.334], [2.973, 9.179, 6.466], [0.143, 2.5, 9.998], [1.333, 9.26, 6.423], [5.412, 1.902, 7.64], [1.204, 4.821, 10.976], [9.041, 8.372, 5.99], [7.309, 9.146, 10.015], [1.845, 1.586, 6.322], [4.938, -0.137, 14.226], [5.596, 4.886, 7.366], [5.085, 4.403, 10.936], [6.06, 9.93, 9.377], [3.397, 1.702, 5.912], [8.546, 8.75, 12.428], [3.217, 5.222, 8.105], [0.969, 8.95, 7.98], [6.674, 5.241, 5.105], [6.13, 7.814, 23.072], [2.002, 5.924, 15.661], [10.086, 6.075, 23.445], [10.266, 5.416, 14.836], [7.888, 9.556, 17.936], [8.181, 4.17, 18.056], [2.028, 9.572, 23.492], [4.833, 9.563, 23.441], [2.347, 4.316, 21.668], [10.128, 4.327, 21.482], [6.461, 0.38, 18.471], [9.028, 0.81, 17.785], [2.029, 6.066, 23.486], [7.603, 0.817, 21.681], [6.129, 0.814, 23.068], [7.275, 9.568, 23.498], [7.82, 6.248, 18.028], [10.134, 0.818, 21.485], [3.992, 0.59, 17.525], [10.079, 2.579, 23.436], [2.353, 0.816, 21.677], [8.927, 2.464, 19.828], [4.884, 7.808, 21.483], [7.606, 7.821, 21.687], [5.491, 0.656, 16.101], [3.866, 9.548, 19.799], [3.507, 2.475, 19.802], [4.876, 4.313, 21.475], [2.023, 2.57, 23.487], [5.976, 2.703, 19.313], [4.75, 0.938, 19.417], [1.252, 0.522, 17.596], [2.382, 9.255, 17.992], [10.136, 7.832, 21.492], [2.715, 6.657, 12.2], [7.6, 4.322, 21.675], [3.467, 6.065, 21.958], [7.27, 2.568, 23.487], [8.718, 6.071, 21.971], [0.879, 4.32, 23.065], [9.943, 4.249, 19.216], [4.882, 0.81, 21.48], [8.968, 9.607, 19.792], [4.832, 6.059, 23.437], [4.902, 7.574, 19.246], [6.828, 8.044, 18.707], [10.317, 8.004, 19.475], [0.434, 6.975, 16.42], [4.828, 2.566, 23.434], [10.223, 5.496, 17.668], [4.067, 1.972, 15.164], [0.885, 7.821, 23.075], [0.88, 0.82, 23.07], [3.668, 6.068, 19.867], [3.469, 9.567, 21.964], [7.275, 6.064, 23.496], [8.713, 2.572, 21.962], [6.008, 5.745, 18.786], [10.085, 9.579, 23.456], [3.463, 2.567, 21.957], [0.78, 2.815, 18.878], [3.879, 4.092, 17.538], [1.038, 9.646, 19.626], [7.536, 2.274, 18.182], [6.752, 2.111, 16.352], [6.125, 4.315, 23.063], [-0.011, 0.914, 19.227], [8.722, 9.571, 21.976], [2.354, 7.819, 21.68], [4.622, 4.321, 19.243], [1.357, 7.47, 18.367], [9.254, 7.99, 17.668], [9.797, 8.017, 14.921], [8.972, 1.406, 12.049], [2.396, 10.499, 14.661], [2.903, 8.247, 10.259], [1.52, 8.704, 16.218], [3.412, 8.111, 14.003], [0.332, -0.036, 15.365], [7.488, 8.068, 14.531], [7.559, 6.313, 16.075], [8.157, 6.009, 13.334], [8.249, 4.416, 14.96], [2.49, 2.488, 17.138], [2.314, 9.281, 12.166], [4.053, 8.156, 17.621], [9.062, 6.182, 19.841], [10.274, 7.044, 12.971], [6.986, 9.666, 16.097]]}, "notes_on_the_results": {"known_limit": "Where our DFT code holds a lanthanide's 4f shell in the core, it uses pslibrary's PAW files with an added f projector. That projector was set by agreement with VASP, so a repeat in VASP isn't wholly independent. "}, "run_times": ["melt and quench of 2 cells with the learned potential PET-MAD, 64 runs (161 atoms): 2,015 to 6,331 s each on 4 vCPUs (AMD EPYC, Intel Xeon).", "r²SCAN relaxation in our DFT code, 127 runs (161 atoms): 126 to 974 s each on 16 vCPUs (AMD EPYC, Intel Xeon).", "HSE06 single point in our DFT code, 4 runs (161 atoms): 677 to 1,255 s each on 16 vCPUs (AMD EPYC, Intel Xeon)."]}